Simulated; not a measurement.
{"formula": "LiMnF4", "space_group": "I4_1md", "property": "effective masses", "method": {"name": "r²SCAN+U without spin–orbit coupling or phonons, as the bare bands' conductivity masses, averaged over each edge's carriers at 300 K", "program": "The DFT code and BoltzTraP2 26.3.1"}, "notes": ["A carrier's mass is the harmonic mean over directions.", "The distance to the next band is the least at one k-point, among the states within 0.1 eV of the edge.", "A density-of-states mass is that of one band with both spins which would hold as many carriers.", "The moments are held in their order, which a real crystal may have lost at 300 K. Another order, even of nearly the same energy, can halve or double a heavy mass.", "These masses can depend strongly on the U, and with the same U two codes differed by a quarter in one of our tests. Real carriers in such a crystal may hop as small polarons, which are left out.", "Coordinates of k are in the reciprocal axes of the conventional cell.", "The remaining notes are on the crystal's structure and ground state.", "In our tests on five chlorides and bromides, the gap in r²SCAN with a U was up to 1.5 eV too narrow. We have tested no fluoride, whose gap may be several eV too narrow.", "r²SCAN+U can choose the wrong magnetic order, or give one to a crystal that really has none."], "caution": "Some of these results are doubtful; see the notes after them.", "values": {"electron_mass_mₑ": 9.7, "electron_masses_by_direction_mₑ": {"in the ab plane": 28, "along c": 4.2}, "electron_density_of_states_mass_mₑ": 17, "effective_density_of_conduction_states_at_300_K_per_cm3": 1.7e+21, "conduction_bottom_at": "zone-boundary point k = (0.5, 0, 0.5)", "distance_to_the_next_conduction_band_of_its_spin_eV": 0.0, "distance_to_the_conduction_bottom_of_the_other_spin_eV": 1.9, "hole_mass_mₑ": 3.9, "hole_masses_by_direction_mₑ": {"in the ab plane": 3.6, "along c": 4.5}, "hole_density_of_states_mass_mₑ": 2.5, "effective_density_of_valence_states_at_300_K_per_cm3": 9.6e+19, "valence_top_at": "Γ", "distance_to_the_next_valence_band_of_its_spin_eV": 0.73, "distance_to_the_valence_top_of_the_other_spin_eV": 2.2}, "structure": {"cell": {"a": 6.76, "c": 5.84}, "sites": [["Li", "4a", 0, 0, 0], ["Mn", "4a", 0, 0, 0.4859], ["F", "8b", 0, 0.1837, 0.7265], ["F", "8b", 0, 0.1898, 0.2599]], "relaxed_in": "r²SCAN+U (U = 1.7 eV on Mn)", "starting_structure": "a calculated one from the Alexandria database"}, "ground_state": {"method": "r²SCAN+U", "program": "dft", "energy_above_hull_meV_per_atom": 0, "magnetic_order": "ferromagnetic"}, "notes_on_the_results": {"notes": ["The gap of these bands, 2.05 eV, is well under HSE06's, 3.88, but HSE06 can overstate the gaps of such compounds, so either may be the nearer."], "on_the_method": {"known_error": "We have no test on magnets or on bands as narrow as its electrons' and holes', whose masses depend strongly on the functional and the U, and whose real carriers often hop as small polarons."}}, "run_times": {"this_property": ["r²SCAN+U single point with band energies, 4 runs (12 atoms, 384 k-points, spin-polarised): from 17 s (bands at 46 k-points) to 34 s (bands at 320 k-points) on 16 vCPUs (Intel Xeon), summing to 1.8 min.", "r²SCAN+U single point with band energies (12 atoms, 384 k-points, bands at 1 k-point, spin-polarised): 38 s on 4 vCPUs (Intel Xeon).", "BoltzTraP2, band interpolation and Boltzmann transport (12 atoms, 4 bands, 218 irreducible k-points): 5 s on 4 vCPUs (AMD EPYC).", "Together these used 32 vCPU-minutes."]}}